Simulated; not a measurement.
{"formula": "Co3Sn2S2", "space_group": "R-3m", "property": "sound speeds, the Debye temperature, and rough estimates of the thermal conductivity", "method": {"name": "Christoffel's equation for sound, starting from the crystal as relaxed in optB88-vdW", "program": "VASP 6.6.1", "run_in": "optB88-vdW", "by_quantity": ["Debye temperature, longitudinal speed of sound, transverse speed of sound: optB88-vdW, from the elastic constants"], "in_general": "The elastic constants, from strained cells in the ground state's own method, give the speeds and the Debye temperature. Cahill's model gives the conductivity of a glass, and Slack's formula a rough one for the crystal, with no scattering calculated and the anharmonicity guessed from Poisson's ratio. In our test on 51 measured crystals, with r²SCAN's elastic constants, Slack's was typically off by a factor of 2.6, either way. The ground state's own program gives the stresses. Our own scripts fit the elastic constants to them, and apply the published formulas.", "caveats": ["The ground state's runs didn't search the filling of the open d or f shell, so a state of lower energy, perhaps with a gap, may have been missed."]}, "values": {"longitudinal_sound_speed_of_a_polycrystal_in_km/s": 4.95, "shear_sound_speed_of_a_polycrystal_in_km/s": 2.77, "Debye_mean_of_the_sound_speeds_in_km/s": 3.07, "highest_sound_speed_in_any_direction_in_km/s": 5.26, "lowest_sound_speed_in_any_direction_in_km/s": 2.43, "acoustic_impedance_of_a_polycrystal_in_MRayl": 35.5, "Debye_temperature_from_the_elastic_constants_in_K": 364, "least_lattice_thermal_conductivity_at_300_K_by_Cahill's_model_in_W/(m_K)": 0.84, "lattice_thermal_conductivity_at_300_K_by_Slack's_formula_in_W/(m_K)": null}, "structure": {"cell": {"a": 5.401, "c": 13.157}, "sites": [["Co", "9d", 0.5, 0, 0.5], ["Sn", "3a", 0, 0, 0], ["Sn", "3b", 0, 0, 0.5], ["S", "6c", 0, 0, 0.281]], "relaxed_in": "optB88-vdW", "starting_structure": "a measured one from the Crystallography Open Database"}, "notes_on_the_results": {"notes": ["Sound, from the elastic constants by VASP's optB88-vdW: in a polycrystal 4.95 km/s lengthwise and 2.77 in shear, from a bulk modulus of 102 GPa, a shear modulus of 55.0 GPa and a density of 7.17 g/cm³. Its acoustic impedance is 35.5 MRayl.", "The three waves' speeds in km/s are 4.81, 3.02 and 2.43 along a; 5.26, 2.94 and 2.94 along c. Over all directions they range from 2.43 to 5.26.", "Debye temperature: 364 K, from a mean speed of 3.07 km/s, which is over the single crystal's directions and weights the slowest waves most.", "Cahill's model gives 0.84 W/(m K) at 300 K for the conductivity that its lattice would have as a glass, which is roughly the least that it could have.", "In optB88-vdW it is a metal, whose electrons carry and scatter heat, so Slack's estimate is left out."]}, "run_times": {"this_calculation": ["The learned potential PET-OMat, finite-difference Hessian to precondition DFT's relaxation, 5 runs (7 atoms): 11 to 14 s each on 4 vCPUs (AMD EPYC), summing to 61 s.", "VASP, optB88-vdW relaxation in a fixed cell for the elastic constants, 5 runs (7 atoms, 13×13×13 k-mesh, spin-polarised): from 8.3 min (2 steps) to 85 min (3 steps) on 16 vCPUs, summing to 4.8 h.", "Together these used 76 vCPU-hours."]}}